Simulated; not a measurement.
{"property": "XPS core-level shifts at a defect", "host": "tetragonal SrTiO₃", "formula": "SrTiO3", "space_group": "I4/mcm", "defect": "Al on a site of Ti next to a vacancy of O", "symbol": "Al_Ti–v_O(+1)", "charge": 1, "series": ["Core-level shifts of Al in tetragonal SrTiO₃", "Core-level shifts of the host's atoms around a guest on a site of Ti next to a vacancy of O in tetragonal SrTiO₃"], "method": "Every value is calculated by DFT, and not measured, in the plane-wave PAW program VASP 6.6.1. The cell has 130 sites, on a lattice from r²SCAN in our DFT code, with one mean-value k-point, a cutoff of 410 eV and the PAW files Al_GW, O, Sr_sv and Ti_sv. The start is the lowest state of this charge in an earlier search of many sites, shapes and spins, in r²SCAN and HSE06. Its relaxation is in the meta-GGA r²SCAN, as a closed shell. That state's bonds, charges and core levels are used to choose at most three atoms, within 5.5 Å of the defect. On that structure, r²SCAN, the screened hybrid HSE06 and the GGA PBEsol give each one's binding energy as the difference of two total energies (ΔSCF), without and with a whole core hole. Its electron leaves the cell, the valence electrons relax, and the atoms and the other core electrons are held. The hole has no spin, and there is no spin–orbit coupling. Such an energy holds a constant of the PAW file, so only its shift is given, from a reference in the same supercell. Our own code aligns each cell with the perfect one by its far atoms' core levels, and takes out the potential of a charged defect's images, as Kumagai and Oba's point charges (Phys. Rev. B 89, 195205) in the crystal's calculated static permittivity. Bader charges are from critic2, with the smooth valence density summed in the whole density's basins, so they can differ from all-electron ones. The warm-ups start from neutral atoms' density, which in a charged cell draws a harmless warning from VASP's mixer (BRMIX).", "definitions": "A positive shift is to a higher binding energy. It's that between two peaks of one sample, with one Fermi level, in the limit of few defects. A defect that moves the Fermi level also moves all the peaks together, which isn't counted. A charged defect's own potential is counted, with no screening by free carriers or by a nearby defect of the other sign. The initial-state part is from the Kohn–Sham core level in the ground state, and the screening part is the rest, which is negative where the electrons screen the hole better than at the reference. The final state is the one that an SCF with a closed shell reached, and there are no satellites, widths or intensities. Few atoms lie beside a dilute defect, so a shift doesn't show that its peak could be seen. A small v is a vacancy.", "lab_check": "This method missed its lab check, whose mark was a mean miss of 25%. On 36 shifts of a host's atom with one or two known bonds changed, r²SCAN's mean miss was 0.63 eV, or 56% of the measured shifts' mean size (59% in HSE06 and 52% in PBEsol). Of the 34 that were measured at 0.3 eV or more, it gave 33 the right sign and 1 almost no shift, but it gave the smaller shift of Si–H in silicon the wrong sign. All are lines of O, C, Si, Ge or As, so no metal's line was checked, and none was measured at a lone defect in a bulk crystal. They are of the same bond at a surface, at an interface or in a film, where its strain, screening and charge differ. Our shift was too large in 13 of the 14 where our defect was charged (mostly O–H), and too small in 15 of the 22 where it was neutral. On 6 shifts between two forms of a guest, mostly in heavily doped or implanted samples, r²SCAN's mean miss was 2.55 eV (89%), with every sign right. Most of that miss is from two shifts in SiO₂ between forms of opposite charge, which it made about 2.5 times too large.", "known_error": "In our tests in r²SCAN, a cell about twice as large moved 35 shifts at 16 charged defects by a mean 0.02 eV (1.5% of their mean size) and at most 0.08, and 12 shifts at 6 neutral ones by a mean 0.04 eV (6%) and at most 0.15, at a deep defect in silicon. A cutoff of 600 eV with harder PAW files for the light elements moved 20 shifts by a mean 0.01 eV (0.7%). Like atoms' core levels in the perfect cells differ by up to 0.04 eV, and mostly by under 0.01, so a shift of under 0.1 eV means little. Searching 61 defects again, with three times the random moves, found a lower state at 7 of their 183 stable charges (4%).", "notes": ["In our tests on a few gas molecules, the frozen core of this PAW file for Al put two Al 2p shifts a mean 0.15 eV (12%) off all-electron ΔSCF's in PySCF."], "lines": [{"line": "Al 2p", "atom": "Al1", "which": "the defect's own Al", "neighbours_in_r²SCAN": "5 O at 1.78 to 1.90 Å", "Bader_charge_in_r²SCAN_e": 2.48, "against": "the line of Al_Ti(-1) in the same crystal", "shift_eV": {"r²SCAN": 0.0, "HSE06": 0.02, "PBEsol": 0.01}, "agreement_between_methods": "The three methods agree that it's within 0.1 eV of zero. They span 0.02 eV.", "parts_in_r²SCAN_eV": {"initial_state": 0.0, "screening": 0.0}, "alignment_and_images_included_in_r²SCAN_eV": -0.01, "reference_sites_in_r²SCAN": [{"neighbours": "6 O at 1.92 to 1.94 Å", "Bader_charge_e": 2.52}]}, {"line": "O 1s", "atom": "O2", "which": "the O whose bonds the defect changes most, or one of several such, which is on or near a site of its own, 1.8 Å from the nearest part of the defect", "neighbours_in_r²SCAN": "1 Al at 1.78 Å, 1 Ti at 1.93 Å and 4 Sr at 2.75 to 2.80 Å", "Bader_charge_in_r²SCAN_e": -1.47, "against": "the line of O on the same kind of site in the perfect crystal", "shift_eV": {"r²SCAN": 0.4, "HSE06": 0.36, "PBEsol": 0.38}, "shift_from_the_mean_line_of_all_its_sites_eV": {"r²SCAN": 0.41, "HSE06": 0.37, "PBEsol": 0.39}, "agreement_between_methods": "The three methods agree on the sign. They span 0.04 eV, or 11% of their mean size.", "parts_in_r²SCAN_eV": {"initial_state": -0.03, "screening": 0.43}, "alignment_and_images_included_in_r²SCAN_eV": -0.07, "reference_sites_in_r²SCAN": [{"share": 0.67, "neighbours": "2 Ti at 1.96 Å and 4 Sr at 2.67 to 2.85 Å", "Bader_charge_e": -1.31, "shift_from_the_mean_eV": 0.0}, {"is_this_atom's": true, "share": 0.33, "neighbours": "2 Ti at 1.96 Å and 4 Sr at 2.76 Å", "Bader_charge_e": -1.31, "shift_from_the_mean_eV": 0.01}]}, {"line": "Ti 2p", "atom": "Ti7", "which": "the Ti whose bonds the defect changes most, or one of several such, which is on or near a site of its own, 2.1 Å from the nearest part of the defect", "neighbours_in_r²SCAN": "5 O at 1.78 to 1.93 Å", "Bader_charge_in_r²SCAN_e": 2.2, "against": "the line of Ti in the perfect crystal", "shift_eV": {"r²SCAN": -0.3, "HSE06": -0.38, "PBEsol": -0.28}, "agreement_between_methods": "The three methods agree on the sign. They span 0.10 eV, or 31% of their mean size.", "parts_in_r²SCAN_eV": {"initial_state": -0.44, "screening": 0.14}, "alignment_and_images_included_in_r²SCAN_eV": -0.07, "reference_sites_in_r²SCAN": [{"neighbours": "6 O at 1.96 Å", "Bader_charge_e": 2.29}]}], "structure_in_r²SCAN": {"shape": "One Al lies on a 6-fold site of Ti, with 5 O at 1.78 to 1.90 Å. A 6-fold site of O is empty, 2.16 Å from the Al. The empty site of O is of kind 2 of 2, which has 2 Ti at 1.96 Å and 4 Sr at 2.76 Å in the perfect crystal.", "largest_force_eV_per_Å": 0.03, "triplet_above_the_closed_shell_at_this_structure_and_k_point_eV": 2.59, "nearest_and_most_shifted_atoms": {"columns": "atom, x, y and z (Å from the defect's middle), Bader charge (e), and initial-state shift (eV; Al 2p, O 1s, Sr 3d and Ti 2p) from its own site in the perfect crystal, or for one of the defect's own atoms from its reference", "rows": ["Al1 0.003 -0.001 -1.080 +2.48 +0.00", "O2 0.025 0.004 -2.862 -1.47 -0.03", "O3 -1.313 1.303 -0.740 -1.45 -0.10", "O4 -1.304 -1.329 -0.776 -1.45 -0.10", "O5 1.328 -1.297 -0.714 -1.45 -0.06", "O6 1.315 1.328 -0.757 -1.44 -0.06", "Ti7 0.015 0.004 3.200 +2.20 -0.44", "O8 1.339 -1.347 2.801 -1.32 +0.11", "O9 -1.343 -1.325 2.839 -1.32 +0.07", "O10 -1.320 1.353 2.847 -1.32 +0.10", "O11 1.360 1.333 2.847 -1.32 +0.05", "Sr12 -0.020 -2.828 1.088 +1.62 -0.18", "Sr13 0.007 2.832 1.095 +1.62 -0.14", "Sr14 -2.840 0.002 1.085 +1.62 -0.15", "Sr15 2.845 0.012 1.094 +1.62 -0.17", "Sr16 2.772 0.014 -2.813 +1.63 +0.06", "O17 0.039 -0.023 4.978 -1.25 +0.70", "O18 2.690 -2.670 -2.813 -1.29 +0.18"]}, "references": {"Al_Ti(-1)": "One Al lies on a 6-fold site of Ti, with 6 O at 1.92 to 1.94 Å."}, "primitive_cell_Å": ["-5.5178 0.0000 0.0000", "0.0000 -5.5178 0.0000", "2.7589 2.7589 3.9129"], "supercell_matrix": [[-2, 1, 0], [-1, -1, 1], [2, 1, 3]], "nearest_image_Å": 12.3}, "run_times": ["r²SCAN relaxation in VASP, with core levels and a triplet's single point, 2 runs (129 to 130 atoms): 1,150 to 1,420 s each on 16 vCPUs (AMD EPYC, Intel Xeon).", "r²SCAN relaxation of the perfect cell in VASP, with core levels and Bader charges (130 atoms): 259 s on 16 vCPUs (AMD EPYC).", "r²SCAN single point in VASP, and its Bader charges in critic2, 3 runs (129 to 130 atoms): 268 to 439 s each on 16 vCPUs (AMD EPYC, Intel Xeon).", "r²SCAN single points without a core hole and with each, in VASP, from a semilocal warm-up, 4 runs (129 to 130 atoms): 551 to 1,080 s each on 16 vCPUs (AMD EPYC).", "HSE06 single point without a core hole, in VASP, from a semilocal warm-up, 3 runs (129 to 130 atoms): 1,214 to 1,361 s each on 16 vCPUs (AMD EPYC, Intel Xeon).", "HSE06 single point with a core hole, in VASP, from a semilocal warm-up, 7 runs (129 to 130 atoms): 783 to 1,790 s each on 16 vCPUs (AMD EPYC).", "PBEsol single points without a core hole and with each, in VASP, from a semilocal warm-up, 4 runs (129 to 130 atoms): 182 to 941 s each on 16 vCPUs (AMD EPYC, Intel Xeon).", "PBEsol single point without a core hole, in VASP, from a semilocal warm-up (130 atoms): 203 s on 16 vCPUs (AMD EPYC)."]}